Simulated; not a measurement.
{"material": "amorphous SiO₂/largely crystalline HfO₂ with an oxide layer of 75% La and 25% B", "family": "dipole layers between amorphous silica and largely crystalline hafnia", "design": {"dopant": "B", "codopant": "La", "share": 75}, "added_cations_1e14_per_cm2": {"B": 1.81, "La": 5.44}, "method": "Learned potentials made this structure. NEP89 quenched the two films, and PET-MAD relaxed them, and then, with every mass set to 25 u, melted the middle of the stack at 5000 K, held it at 3200 K for 4.5 ps, cooled it to 1400 K in 9 ps and then to 100 K, and relaxed it. r²SCAN at 500 eV (PAW, Γ point, dipole correction) then relaxed it for up to 12 steps, towards 0.12 eV/Å. Atoms tagged 0 stayed where the potentials put them, and those tagged 2 moved as one body. The undoped stacks' and crystalline oxides' values were calculated beforehand in the DFT code, with the same PAW files. A threshold shift is the vacuum step of a blank, which is the same stack with a layer of HfO₂, less this stack's.", "check_against_measurements": "This method missed its check: for six elements, differences between mean shifts were 0.32 V off, where 0.25 was allowed and predicting no change gives 0.44. That supports a large change's direction, and not its size. The other quantities are unchecked.", "limits": "There is no silicon channel, gate metal or fixed charge, and the layer was put at the interface by hand. The potentials have no explicit long-range electrostatics. PET-MAD's energies favour large dipoles more than r²SCAN's do, so it probably exaggerates differences between layers. The slab's free faces can set its gap. The melt's height is fixed by an assumed volume for each oxide, which the added thickness mostly repeats.", "note": "This is one small glass. Its step scatters from glass to glass by 0.6 to 1.2 V, depending on the layer, so only the mean of many is a prediction. A state's shares are as the DFT code divides it among the atoms, and another division would give other shares.", "zero_of_the_shifts": "The blank only adds HfO₂ to HfO₂, which should shift nothing, yet its vacuum step lies 0.26 ± 0.05 V from that of the stack with no layer, for an unknown cause. So the zero of these shifts is unsure by about that much, and those from the blank were mostly more negative than the measured ones.", "threshold_shift_of_all_cells_V": {"mean": -0.609, "standard_error": 0.068, "cells": 127, "mean_from_the_stack_with_no_layer": -0.345}, "r2SCAN": {"vacuum_step_hafnia_less_silica_eV": -1.72, "slab_gap_eV": 3.612, "highest_filled_state_shares": {"O": 0.91, "Si": 0.01, "Hf": 0.0, "La": 0.06, "B": 0.02}, "lowest_empty_state_shares": {"O": 0.39, "Si": 0.0, "Hf": 0.61, "La": 0.0, "B": 0.0}, "threshold_shift_V": 0.381, "largest_force_left_eV_per_angstrom": 0.053, "dopants": {"B": {"effective_coordination_number": 2.95, "oxygen_bond_angstrom": 1.37, "share_of_its_oxygens_on_Si": 0.33, "share_of_its_oxygens_on_Hf": 0.17}, "La": {"effective_coordination_number": 4.87, "oxygen_bond_angstrom": 2.398, "share_of_its_oxygens_on_Si": 0.44, "share_of_its_oxygens_on_Hf": 0.48}}, "Si_O_Si_bridges": 41, "oxygens_on_one_Si": 14, "O_O_bonds": 0}, "structure_from_the_learned_potentials": {"cell_angstrom": [10.5, 10.5, 30.0], "elements": "O Si O O O O Si O O O Si O O O Si O O Si O Si O Si O O O Si O Si Si O Si Si O O O O Si O O O O O Si O O O O O Si Si Si Si O O O O O O O O Si O O Si Si Si O O Si O Si O Hf O O O Hf Hf Hf O O O Hf Hf O O O Hf Hf O O Hf O O O O Hf O O Hf Hf Hf O O O O O O Hf O Hf O O O O O Hf O Hf Hf O Hf O Hf O O O O O O Hf O Hf O O O O O Hf Hf O O O O La O O La O La O O B O O O La La O B O La O O", "tags": "10101111011001011011101010001011110111000010000100101010010000010110110022222221112212211212111112211222112221112121212121212121221122121211121111111111111111111111", "positions_angstrom": [[10.214, 0.792, 15.651], [9.276, 6.598, 9.065], [2.991, 0.615, 11.464], [2.996, 5.014, 5.348], [0.642, 0.121, 12.409], [9.418, 0.581, 10.384], [9.839, 2.223, 15.107], [9.816, 8.606, 11.373], [1.563, 6.036, 7.079], [9.01, 5.94, 10.538], [10.455, 9.987, 11.04], [9.256, 2.443, 7.632], [2.486, 1.594, 9.072], [7.448, 8.333, 13.243], [8.118, 1.306, 7.522], [1.18, 9.953, 9.979], [2.628, 0.741, 14.01], [5.619, 5.34, 8.619], [3.64, 4.991, 16.227], [2.583, 0.245, 9.932], [0.668, 3.246, 14.914], [3.418, 9.474, 7.602], [3.195, 2.64, 15.763], [8.483, 7.932, 8.547], [6.148, 7.699, 11.048], [4.455, 5.193, 6.051], [5.246, 6.572, 5.688], [1.819, 4.564, 6.415], [3.386, 0.97, 15.464], [4.248, 5.209, 7.709], [1.928, 1.077, 12.609], [1.204, 3.866, 13.502], [3.689, 6.843, 11.676], [9.315, 2.118, 13.515], [0.328, 7.123, 9.011], [8.784, 3.132, 15.921], [6.428, 8.917, 12.115], [2.66, 4.479, 13.856], [0.644, 3.569, 8.92], [4.739, 2.2, 7.765], [10.146, 8.079, 6.637], [4.772, 8.794, 7.026], [5.197, 6.434, 11.398], [6.522, 4.073, 8.1], [7.016, 1.912, 6.488], [3.622, 9.763, 9.205], [6.17, 6.789, 8.147], [7.724, 2.107, 11.414], [5.922, 2.996, 7.009], [5.887, 7.631, 6.773], [7.796, 0.791, 10.426], [8.675, 8.676, 7.121], [4.802, 7.393, 17.588], [8.685, 10.321, 7.17], [1.478, 2.627, 12.417], [0.257, 4.085, 6.312], [2.465, 3.141, 6.937], [1.584, 2.136, 20.439], [2.119, 8.528, 7.455], [7.323, 1.287, 8.936], [10.026, 3.853, 7.766], [3.101, 0.407, 6.869], [5.366, 3.873, 5.749], [6.356, 4.742, 13.845], [0.922, 7.451, 7.518], [7.768, 2.247, 13.057], [7.026, 10.096, 11.121], [9.201, 5.213, 8.166], [3.741, 4.001, 14.96], [5.404, 5.32, 10.208], [3.167, 1.871, 7.617], [7.318, 8.254, 6.283], [9.686, 2.493, 23.122], [8.332, 9.497, 24.583], [3.081, 5.993, 24.593], [8.331, 5.992, 24.584], [9.699, 5.992, 23.116], [7.03, 4.24, 24.222], [9.699, 9.494, 23.114], [2.361, 7.413, 18.557], [4.238, 9.484, 21.047], [5.145, 3.75, 14.275], [1.784, 7.742, 24.223], [7.036, 7.743, 24.214], [9.298, 5.842, 20.884], [8.273, 0.757, 22.632], [5.882, 2.495, 24.651], [8.821, 7.768, 20.437], [8.038, 4.119, 20.542], [3.023, 4.235, 22.642], [6.109, 3.307, 17.448], [1.777, 0.745, 24.23], [6.816, 1.268, 13.848], [7.474, 3.843, 13.12], [4.565, 1.102, 19.062], [1.77, 6.078, 20.667], [5.262, 2.945, 19.212], [0.629, 2.493, 24.652], [5.552, 4.241, 22.838], [3.172, 0.659, 20.433], [2.409, 3.976, 20.631], [4.447, 5.993, 23.12], [0.303, 4.24, 22.84], [5.891, 5.998, 24.642], [9.448, 9.492, 21.055], [9.41, 2.597, 21.013], [3.036, 7.745, 22.638], [5.551, 0.747, 22.838], [4.435, 2.494, 23.129], [3.446, 3.982, 18.844], [0.763, 6.251, 18.872], [4.466, 6.649, 20.561], [5.892, 9.492, 24.644], [6.818, 2.464, 20.401], [5.562, 7.745, 22.826], [8.83, 3.817, 18.681], [7.03, 0.746, 24.221], [9.362, 0.704, 18.805], [4.446, 9.495, 23.122], [7.635, 4.381, 16.986], [3.073, 2.496, 24.611], [2.929, 7.92, 20.497], [8.274, 4.234, 22.634], [3.056, 6.985, 16.601], [0.64, 5.997, 24.647], [6.995, 5.402, 15.166], [3.08, 9.496, 24.594], [4.069, 2.71, 21.029], [0.303, 0.747, 22.839], [3.022, 0.757, 22.643], [2.099, 3.744, 17.34], [7.039, 8.277, 19.806], [1.778, 4.24, 24.229], [8.323, 2.495, 24.602], [4.097, 7.585, 15.032], [0.314, 7.744, 22.829], [0.922, 4.21, 19.136], [8.286, 7.745, 22.629], [5.908, 6.765, 19.078], [10.322, 2.365, 19.207], [1.996, 9.716, 19.8], [0.639, 9.49, 24.645], [0.95, 7.426, 13.823], [6.316, 4.887, 19.814], [6.543, 7.896, 15.508], [0.196, 4.789, 12.682], [5.844, 5.832, 12.798], [0.616, 10.043, 17.352], [1.326, 5.568, 17.029], [7.649, 0.367, 20.316], [7.333, 6.251, 17.69], [4.946, 0.912, 15.202], [0.397, 7.69, 15.072], [9.985, 7.738, 18.844], [5.104, 9.358, 12.888], [1.345, 8.083, 16.05], [9.343, 6.994, 12.823], [9.907, 3.709, 10.788], [1.109, 2.079, 17.655], [6.231, 0.543, 14.903], [2.744, 0.046, 16.546], [3.054, 8.404, 13.155], [9.564, 7.618, 15.259], [6.854, 10.088, 15.582]]}, "structure_after_r2SCAN": {"cell_angstrom": [10.5, 10.5, 30.0], "elements": "O Si O O O O Si O O O Si O O O Si O O Si O Si O Si O O O Si O Si Si O Si Si O O O O Si O O O O O Si O O O O O Si Si Si Si O O O O O O O O Si O O Si Si Si O O Si O Si O Hf O O O Hf Hf Hf O O O Hf Hf O O O Hf Hf O O Hf O O O O Hf O O Hf Hf Hf O O O O O O Hf O Hf O O O O O Hf O Hf Hf O Hf O Hf O O O O O O Hf O Hf O O O O O Hf Hf O O O O La O O La O La O O B O O O La La O B O La O O", "tags": "10101111011001011011101010001011110111000010000100101010010000010110110022222221112212211212111112211222112221112121212121212121221122121211121111111111111111111111", "positions_angstrom": [[9.987, 1.334, 15.648], [9.276, 6.598, 9.065], [2.95, 0.704, 11.493], [2.996, 5.014, 5.348], [0.64, 0.216, 12.469], [9.379, 0.646, 10.482], [9.668, 2.757, 15.07], [9.861, 8.657, 11.438], [1.563, 6.036, 7.079], [8.939, 6.0, 10.531], [10.438, 10.062, 11.108], [9.256, 2.443, 7.632], [2.486, 1.594, 9.072], [7.354, 8.43, 13.074], [8.118, 1.306, 7.522], [1.174, 9.997, 10.049], [2.55, 1.149, 14.055], [5.619, 5.34, 8.619], [3.292, 5.545, 16.01], [2.588, 0.268, 9.948], [0.575, 3.678, 14.83], [3.418, 9.474, 7.602], [3.068, 3.1, 15.827], [8.483, 7.932, 8.547], [5.989, 7.83, 10.883], [4.455, 5.193, 6.051], [5.246, 6.572, 5.688], [1.819, 4.564, 6.415], [3.251, 1.423, 15.529], [4.248, 5.209, 7.709], [1.879, 1.252, 12.618], [1.192, 4.082, 13.368], [3.486, 6.993, 11.319], [9.129, 2.58, 13.487], [0.328, 7.123, 9.011], [8.671, 3.75, 15.856], [6.306, 9.001, 11.985], [2.695, 4.598, 13.632], [0.644, 3.569, 8.92], [4.739, 2.2, 7.765], [10.146, 8.079, 6.637], [4.772, 8.794, 7.026], [5.013, 6.58, 11.232], [6.522, 4.073, 8.1], [7.016, 1.912, 6.488], [3.622, 9.763, 9.205], [6.17, 6.789, 8.147], [7.663, 2.262, 11.358], [5.922, 2.996, 7.009], [5.887, 7.631, 6.773], [7.762, 0.892, 10.45], [8.675, 8.676, 7.121], [4.448, 8.02, 17.367], [8.685, 10.321, 7.17], [1.335, 2.764, 12.348], [0.257, 4.085, 6.312], [2.465, 3.141, 6.937], [1.257, 2.96, 20.36], [2.119, 8.528, 7.455], [7.323, 1.287, 8.936], [10.026, 3.853, 7.766], [3.101, 0.407, 6.869], [5.366, 3.873, 5.749], [6.208, 5.098, 13.733], [0.922, 7.451, 7.518], [7.595, 2.588, 12.966], [6.903, 10.24, 11.096], [9.201, 5.213, 8.166], [3.627, 4.389, 14.939], [5.359, 5.352, 10.199], [3.167, 1.871, 7.617], [7.318, 8.254, 6.283], [9.302, 3.355, 22.99], [7.948, 10.359, 24.451], [2.697, 6.855, 24.461], [7.947, 6.855, 24.452], [9.315, 6.854, 22.984], [6.646, 5.102, 24.09], [9.315, 10.356, 22.982], [2.008, 8.226, 18.386], [3.885, 10.333, 20.922], [5.119, 4.15, 14.461], [1.4, 8.605, 24.091], [6.652, 8.606, 24.082], [8.944, 6.686, 20.775], [7.889, 1.619, 22.5], [5.498, 3.357, 24.519], [8.501, 8.598, 20.291], [7.729, 4.951, 20.412], [2.639, 5.098, 22.51], [5.892, 4.055, 17.346], [1.393, 1.607, 24.098], [6.592, 1.689, 13.78], [7.221, 4.17, 12.895], [4.31, 1.917, 18.986], [1.44, 6.897, 20.503], [4.961, 3.778, 19.085], [0.245, 3.355, 24.52], [5.168, 5.103, 22.706], [2.848, 1.501, 20.307], [2.078, 4.797, 20.482], [4.063, 6.856, 22.988], [-0.081, 5.103, 22.708], [5.507, 6.86, 24.51], [9.06, 10.332, 20.918], [9.101, 3.468, 20.896], [2.651, 8.607, 22.506], [5.167, 1.609, 22.706], [4.051, 3.357, 22.997], [3.137, 4.764, 18.692], [0.455, 7.024, 18.696], [4.154, 7.527, 20.338], [5.508, 10.354, 24.512], [6.504, 3.305, 20.284], [5.178, 8.607, 22.694], [8.565, 4.65, 18.56], [6.646, 1.608, 24.089], [8.962, 1.533, 18.711], [4.062, 10.357, 22.99], [7.445, 5.058, 16.824], [2.689, 3.358, 24.479], [2.597, 8.736, 20.327], [7.89, 5.096, 22.502], [2.716, 7.615, 16.402], [0.256, 6.859, 24.515], [7.001, 5.894, 14.885], [2.696, 10.358, 24.462], [3.739, 3.563, 20.901], [-0.081, 1.61, 22.707], [2.638, 1.619, 22.511], [1.799, 4.411, 17.195], [6.746, 9.044, 19.571], [1.394, 5.102, 24.097], [7.939, 3.357, 24.47], [3.741, 8.056, 14.81], [-0.07, 8.606, 22.697], [0.623, 4.98, 18.98], [7.902, 8.608, 22.497], [5.614, 7.531, 18.844], [10.0, 3.139, 19.102], [1.652, 10.555, 19.69], [0.255, 10.353, 24.513], [0.906, 7.603, 13.903], [6.003, 5.718, 19.684], [6.158, 8.333, 15.192], [0.229, 5.024, 12.527], [5.473, 6.107, 12.745], [0.39, 10.66, 17.373], [1.042, 6.259, 16.885], [7.223, 1.165, 20.134], [6.978, 6.93, 17.418], [4.815, 1.335, 15.267], [0.221, 8.107, 15.016], [9.669, 8.517, 18.701], [5.002, 9.386, 12.83], [1.04, 8.77, 15.943], [9.251, 7.06, 12.896], [9.869, 3.81, 10.757], [0.849, 2.751, 17.628], [6.071, 0.961, 14.864], [2.581, 0.566, 16.648], [2.805, 8.534, 12.79], [9.398, 7.921, 15.13], [6.723, 10.47, 15.452]]}, "run_times": ["melt and quench of 2 cells with the learned potential PET-MAD, 64 runs (164 atoms): 2,073 to 5,187 s each on 4 vCPUs (AMD EPYC, Intel Xeon).", "r²SCAN relaxation, 127 runs (164 atoms): 141 to 1,256 s each on 16 vCPUs (AMD EPYC, Intel Xeon).", "HSE06 single point, 4 runs (164 atoms): 614 to 1,033 s each on 16 vCPUs (Intel Xeon)."]}